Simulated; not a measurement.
{"film": "ZrSi2", "face": "ZrSi₂(021)", "precursor": "Zr(CH3O)(MeCp)2(CH3)", "co_reactants": ["Si2Cl6", "H2"], "abbreviations": {"MeCpH": "1-methylcyclopentadiene, C6H8", "MeCp": "methylcyclopentadienyl, C6H7"}, "about": "A calculated cycle of thermal atomic layer deposition (ALD), in growth on one face of the film itself, so it says nothing of nucleation on another material. Its values are calculated, and use a measurement only where they say so. The precursor and the process may never have been tried, and volatility wasn't calculated. * marks an adsorbed species, (g) a gas and (s) a solid. Formulas show which atoms are joined, and no multiple bonds.", "caveat": "In rev-vdW-DF2's tests of this slab with Cl, CO and an adatom, a finer k-mesh than the energies' moved an energy of adsorption by up to 0.02 eV (1.3%), a wider cell (where the site was the same) by 0.03 eV (2.3%), and more held layers by 0.10 eV (7.1%), where the percentages are of those energies' mean size. By rev-vdW-DF2's static energies this ending would take up more Si even at the film's Si-poor limit, so a lone fragment here binds to a face that would probably be partly covered.", "series": ["Thermal ALD on ZrSi₂(021) with Si2Cl6 and then H2, in which the metal's precursor changes", "Thermal ALD on ZrSi₂(021) from Zr(CH3O)(MeCp)2(CH3), in which the co-reactant changes", "Thermal ALD from Zr(CH3O)(MeCp)2(CH3) and Si2Cl6 and then H2, in which the film or its face changes"], "conditions": "Zr(CH3O)(MeCp)2(CH3) at 10 Pa for 2 s, then Si2Cl6 at 100 Pa for 10 s, then H2 at 100 Pa for 10 s, each followed by 5 s in vacuum.", "method": {"slab": "The slab was cut from the crystal at rev-vdW-DF2's lattice (a = 3.698, b = 14.789, c = 3.674 Å), and is 8.9 Å thick, with its lowest 56% of atoms held and Si outermost. In rev-vdW-DF2 it had the lowest surface energy, by only 2.8%, of 36 endings of 9 low-index faces that aren't polar, each in its smallest cell, at chemical potentials midway between those of the film's equilibria with its two neighbouring solids.", "dft": "Plane-wave PAW DFT in our DFT code. Each adsorbed fragment and each step was calculated alone on a slab about 11 to 14 Å wide. Learned potentials proposed poses and paths, and rev-vdW-DF2 gave the structures and the adsorbates' harmonic vibrations. r²SCAN+rVV10, optB88-vdW and RPBE are single points on those. optB88-vdW is close kin to rev-vdW-DF2, so their agreement shows little. RPBE has no dispersion, and can leave a molecule unbound on those structures, which acts as a false barrier to its landing, so its kinetics means little for bulky precursors.", "network": "The steps were listed by rule: the loss of each ligand, the scissions of small fragments, chosen transfers of H and of ligands, and the ways to volatile products. A step outside that list may be faster. A metal complex or silane that any of our cycles doses is taken only in the pose in which it lands, even where a step makes it on the face. Some have a form that is lower by 0.2 to about 2 eV, so such a step can be far too slow. A larger ligand breaks down only by the one or two routes that a rough search with the learned potential PET-MAD found easiest, and takes H in one order. That choice matters: for one Ru precursor, adding other cycles' carbon fragments cut the growth 7 to 600 times, and the precursor's own deposition thousands of times.", "rates": "Harmonic transition-state theory, on the adsorbates' own modes less a saddle's lowest, with those under 50 cm⁻¹ raised to that, and ideal gases with their full entropy. There's no tunnelling, and equivalent paths count once. Diffusion and a molecule's landing in its adsorbed state are assumed to have no barrier. An atom joins or leaves a solid, with no barrier, as a bare adatom. On a flat face a lone one usually lies well above the solid, so the last ligand may leave more easily at a real step or island. A metal atom can also do so with one of the face's O, as at a kink, and in a further run with one halogen. Either can give etching, which may or may not be real. Where DFT's layers of a compound film's own elements, or of Al or Zn, gather into islands, atoms also pass straight between those and the solids, which can speed etching as well as growth, though a step's values are a lone adatom's. Other atoms first have to leave theirs.", "simulation": "Our own mean-field rate equations, with 15 sites a nm² and nothing fitted to measurements, ran from the clean face for up to 100 cycles. Residues can go on building up for thousands, so even a growth that isn't marked as still changing may later fall, or stop. By-products never return, one with a metal, Si or B but no C or H leaves no faster than its vapour pressure in that functional allows (where it isn't also a reactant, and the calculated solids and 100 Pa of O2 can make it up; RPBE's is often many powers of ten above the others', and can give false etching), and the face keeps its structure. In a cycle, residues stay on top and block the face, and a solid that their chemical potentials favour is only noted. The precursor was also run by itself, on the steps that all its cycles on this face share, and once more with its metal's carbides, nitrides, oxides and phosphides free to grow and one atomic layer of the film within reach. Any carbon of its own can also become graphite, with no barrier, in a third such run, and in no other. In those three its own O, and its N except on a nitride, are crowded as its other fragments are. No other solid has a surface of its own, so the model can miss the growth of an oxide that ends a real window. The cycles ended sooner only where they repeated exactly, or were very slow to integrate. Any others are marked as still changing if their deposit varied by over 5% plus 0.005 atoms a nm² in the last 30, unless they swing. A swing's mean can depend on the time steps. The metal and each calculated compound of the film's two elements can grow, with no barrier to nucleation or to mixing, though a bare metal atom reaches a compound only through its pure solid, and one atomic layer of the earlier film can react in each cycle, or in the whole of a reactant's run by itself. Many windows rest on that depth. Si or B that nothing takes up stays adsorbed, so its dose limits itself by assumption. Bare foreign adatoms that are under 1e-20 a site name no solid, unless the face also holds islands of them, or bare carbon chains.", "crowding": "A fragment's binding weakens as in DFT's layers of it, or of one with the same two or more atoms other than H, and steeply beyond the densest, which a small cell can make too sharp for a large ligand. Any other, and NH3, is raised by the layer's spreading pressure times its van der Waals footprint, and if it's volatile by at most its binding. Any attraction in DFT's layers is left out, unless single atoms gather into islands. A gas with a calculated vapour pressure counts as volatile above 1e-4 Pa, a sharp switch that can itself start or stop the growth. Only this cycle's own layers lend their curves, so another cycle on this face may crowd the same fragment differently. A molecule that may lie on top of the layer takes almost no room, so one that evaporates slowly can pile up past a layer. A metal complex's saddle is raised as its reactants are, and any other by the mean of its two sides. There are no hydrogen bonds between unlike species, so NH3 and H2O are hindered too much. In 5678 of our rev-vdW-DF2 calculations of a fragment or a saddle in a layer of another, made after this rule was chosen, the mean rise was 0.52 eV, and 0.80 eV by this rule, whose mean error was 0.50 eV (77% of the rises' mean size). 40% of those layers were of O, CO, Cl or F, and 75% on pure metals. A full layer can jam, since a step's products need their whole size in it, which can give a false lack of growth. Growth can be very sensitive to those sizes: making one residue 7% smaller cut one cycle's a hundredfold, and giving fragments that differ only in H their own sizes, in place of one, moved some onsets by over 200 K, in several functionals alike. The model also assumes that H crowds only H, that bare metal atoms crowd only each other, that a co-reactant's own O, N, halogen, Si, B, Al or Zn species crowd only each other (but for O beside a halide or oxide precursor), and that all the rest crowd each other. In DFT's layers those groups do crowd each other. The assumption stands in for a real layer's defects and for reactions on top of it, so the groups' amounts can add up to more than a real face holds. One further run has a single group. Where a layer was calculated in two cells, and its lone fragment binds more strongly in the wider one than in the narrower, that gain is left out, as is any smaller repulsion."}, "checks_against_measurements": ["This model missed our pass mark against published processes (70% of each outcome right, and temperatures within 50 K, better than guessing their median and 75% in order). So did an earlier version, whose cases guided its changes. It ran at its own doses, on flat faces, and is fitted to no case, but wasn't built blind to any. Growth counted, self-limited or not, at any temperature that the paper tried, unless one foreign solid stayed favoured. The figures are rev-vdW-DF2's. Its new cases are too few for a pass. Of 6 processes that grew the metal, it grew it in 3, but all of those are just old cases with one more dose. In 6 that grew an oxide or a nitride, it grew no metal, but nothing else either. For 7 precursors, its temperatures of decomposition were a mean 219 K from the published ones (42% of the absolute temperature; +162 K with its sign), or 120 K (23%; +40 K) if their carbon can become graphite, against 85 K for guessing their median. Many of the published ones are only upper bounds, and one is disputed. On the old cases, which are no test of the changes, it grew the metal in 19 of the 24 that did (RPBE in 4, and rev-vdW-DF2 in 2 if every adsorbate crowds every other), and wrongly in 3 of the 11 that didn't. It was off by 78 K (16%; +58 K) in 18 lowest reported temperatures of growth, against 47 K for guessing, and by 267 K (50%; +255 K) in 8 of decomposition, or 126 K (24%; +37 K) with graphite, against 86 K. Temperatures outside 50 to 650 °C count as those ends, and without graphite 9 of the 15 precursors didn't decompose below 650 °C. Most of the processes that grew the metal burn the ligands of Ru, Rh or Ir, and none confirms the model's growth from a chloride, or of a silicide or an aluminide.", "The model also missed our pass mark on published processes for Co, Cu, Ni, Pt, W and four nitrides, with no silicide or aluminide among them. They were listed beforehand, but the model was then changed after runs on closely related cycles, and a few weren't calculated. In rev-vdW-DF2 it grew the metal in 13 of 15 that did (7 if every adsorbate crowds every other, and 4 in RPBE), though two of those were only a Cu precursor's own decomposition. The count stayed at 13 until more of nitrogen's steps were added, which made it 14, but that came after these results had been seen, so the gain is no test. It grew the metal in just 2 of 12 more that had been set aside as poorer tests. It grew a conducting nitride in 2 of 10 that did, and only from 450 °C. Of 28 that gave an oxide, another nitride or nothing, it wrongly grew the conductor in 11 (4 with that crowding), and nothing in 14. With O₂ or O₃ as the only co-reactant, all 12 processes of Co, Cu, Ni and W really gave oxides, but it gave the metal in 7. It was off by a mean 122 K (23% of the absolute temperature; +89 K with its sign) in 11 lowest reported temperatures of growth, most of all on the nitrides, against 79 K for guessing their median. In 11 temperatures of decomposition, many only bounds and none on Cu or Ni, it was off by 264 K (51%; +264 K), or 135 K (26%; +84 K) with graphite, against 66 K. Those figures count as 650 °C the 2 that didn't grow below that, and the 7 that didn't decompose (1 with graphite).", "Against the tabulated enthalpies of 26 whole reactions of 12 precursors (halides, carbonyls and RuO₄), for each molecule of precursor, the mean absolute error was 1.57 eV (47% of the mean size) in rev-vdW-DF2, 1.59 (47%) in r²SCAN+rVV10, 1.94 (57%) in optB88-vdW and 1.76 (52%) in RPBE. Every one was too far uphill in every method, so the methods' spread doesn't show this error. VASP repeated three of them in all but RPBE, and was a further 0.05 to 0.36 eV uphill (2% to 13% of the error). In rev-vdW-DF2, 93 differences between them of over 0.3 eV (5.1 on average) were 15% off, and 95% had the right sign. So rev-vdW-DF2 missed our pass mark (0.5 eV and 15%). For 3 that burn two precursors' ligands, the mean absolute error was 5.53 eV (8.9% of the mean size) in rev-vdW-DF2, 4.46 (7.1%) in r²SCAN+rVV10, 5.67 (9.1%) in optB88-vdW and 4.88 (7.8%) in RPBE. So rev-vdW-DF2 missed our pass mark (the same).", "Against 15 barriers of small molecules on Ru, Rh, Ir and NiAl, derived from measurements (three are those of functionals that match molecular beams, one of them RPBE), the mean absolute error was 0.41 eV (46% of the mean size) in rev-vdW-DF2, 0.50 (55%) in r²SCAN+rVV10, 0.35 (39%) in optB88-vdW and 0.16 (18%) in RPBE. On average rev-vdW-DF2 put the 7 from the gas 0.56 eV (77%) too low, the 5 splittings on the surface 0.29 eV (31%) too low and the 3 recombinations 0.28 eV (22%) too high. In rev-vdW-DF2, 29 differences between them of over 0.2 eV (0.87 on average) were 58% off, and 86% had the right sign. So rev-vdW-DF2 missed our pass mark (0.2 eV and 25%, with differences under 50% off and 85% right in sign). RPBE met it. Trends between faces are barely tested. No measured case had a halogen, a precursor or a large ligand, or was on Mo or a silicide.", "Against 9 binding energies of H, O and small molecules on Ru, Rh and Ir, derived from measurements, the mean absolute error was 0.33 eV (29% of the mean size) in rev-vdW-DF2, 0.49 (43%) in r²SCAN+rVV10, 0.33 (29%) in optB88-vdW and 0.29 (25%) in RPBE. In rev-vdW-DF2, all of them were too strong. RPBE's error is mostly that of NH₃ and two alkanes, which it binds too weakly or not at all. In rev-vdW-DF2, 7 differences between them of over 0.2 eV (0.61 on average) were 25% off, and 100% had the right sign. So rev-vdW-DF2 missed our pass mark (0.2 eV and 25%, with differences under 50% off and 85% right in sign). Trends between faces are barely tested. No measured case had a halogen, a precursor or a large ligand, or was on Mo or a compound."], "this_network": {"fragments": 122, "steps": {"with a saddle": 176, "with no saddle on their lowest proposed path": 3, "with an estimated top": 9, "dropped, since a fragment of theirs falls apart by itself": 1, "left out for want of a value": 1}, "layers": 17, "left_out": ["Zr(MeCp)* → Zr* + (MeCp)*"]}, "how_steps_are_given": "Each functional's list is the reaction energy and the barrier (electronic, in eV), and log10 of the rate constant per second at 200, 300 and 400 °C. All are for the bare face, and count from reactants that lie apart, so crowding changes them. A rate is the constant times each reactant's coverage, and a landing's is for one site at its dose's pressure. The bonds and the prefactor are rev-vdW-DF2's, and the prefactor goes with the electronic barrier at 300 °C. The lists of fastest steps rank only scissions, chosen transfers and desorption, and not additions or most other reverse steps, which may be faster.", "cycle": {"simulation": "rev-vdW-DF2's at 575 °C", "outcome": "self-limited growth, with solid ZrO2 favoured", "its last cycle's balance for each Zr atom, to two figures, without traces but with side reactions, which an endless supply of gas can make huge": "2.5 Zr(CH3O)(MeCp)2(CH3)(g) + 0.98 Si2Cl6(g) → 0.93 ZrSi2(s) + 0.067 ZrSi(s) + 1.4 ZrCl4(g) + 1.4 cyclo[C(CH2)CHCHCHCH](g) + 4.7 C2H4(g) + 0.099 HCHO(g) + 6.8 C2H2(g) + 2.3 CO(g) + 3.6 H2(g) + 0.076 CH3(g)", "route": "One closed route along that cycle's net flows, for one unit of ZrSi2. Others run beside it, so its net reaction needn't be the balance. On balance this route takes up no H2.", "net": {"reaction": "5/2 Zr(CH3O)(MeCp)2(CH3)(g) + Si2Cl6(g) → ZrSi2(s) + 3/2 ZrCl4(g) + 5 cyclo[C(CH2)CHCHCHCH](g) + 5/4 C2H2(g) + 5/2 CO(g) + 35/4 H2(g)", "electronic energy, and free energy at 200, 300 and 400 °C with each gas at 1 bar, in eV": {"rev-vdW-DF2": [17.8, 5.23, 3.09, 0.94], "r²SCAN+rVV10": [20.04, 7.46, 5.32, 3.18], "optB88-vdW": [17.76, 5.18, 3.05, 0.9], "RPBE": [14.62, 2.04, -0.1, -2.24]}, "agreement": "The functionals disagree on the sign at 300 °C, where they differ by up to 5.42 eV, or 188% of its mean size."}, "doses": [{"dose": "Zr(CH3O)(MeCp)2(CH3)", "sum": "5/2 Zr(CH3O)(MeCp)2(CH3)(g) + 5/2 Si* → 5/2 ZrSi(s) + 5 cyclo[C(CH2)CHCHCHCH](g) + 5/4 CCC* + 5/4 CO(g) + 10 H2(g) + 5/4 O*", "steps": [{"step": "Zr(CH3O)(MeCp)2(CH3)(g) → Zr(CH3O)(MeCp)2(CH3)*", "times": "5/2", "rev-vdW-DF2": [-1.42, 0.0, 3.7, 3.6, 3.6], "r²SCAN+rVV10": [-1.62, 0.0, 3.7, 3.6, 3.6], "optB88-vdW": [-1.5, 0.0, 3.7, 3.6, 3.6], "RPBE": [0.06, 0.06, -4.2, -3.9, -3.6]}, {"step": "Zr(CH3O)(MeCp)2(CH3)* → Zr(CH3O)(MeCp)2* + CH3*", "times": "5/2", "note": "Its top isn't a converged saddle, but is held where a learned potential's was.", "rev-vdW-DF2": [-1.16, 10.9, 11.4, 11.8], "r²SCAN+rVV10": [-1.2, 0.37, 10.1, 10.7, 11.2], "optB88-vdW": [-1.1, 0.25, 11.3, 11.8, 12.1], "RPBE": [-0.54, 0.01, 13.0, 13.1, 13.1], "log10_prefactor": 14.0}, {"step": "Zr(CH3O)(MeCp)2* → Zr(MeCp)2* + CH3O*", "times": "5/2", "note": "Its lowest proposed path had no saddle. Any further barrier is the height of a pose on that path over the lowest one.", "rev-vdW-DF2": [-0.6, 3.4, 5.0, 6.1], "r²SCAN+rVV10": [-0.65, 0.95, 2.7, 4.4, 5.6], "optB88-vdW": [-0.52, 0.9, 3.2, 4.8, 6.0], "RPBE": [-0.56, 1.05, 1.6, 3.5, 4.9], "log10_prefactor": 12.8}, {"step": "Zr(MeCp)2* → Zr(MeCp)* + (MeCp)*", "times": "5/2", "note": "Its top is the highest of several saddles.", "rev-vdW-DF2": [-0.33, 1.17, 1.1, 3.2, 4.7], "r²SCAN+rVV10": [-0.33, 1.22, 0.6, 2.8, 4.3], "optB88-vdW": [-0.28, 1.14, 1.5, 3.5, 5.0], "RPBE": [-0.3, 1.18, 1.0, 3.1, 4.6], "bonds_at_the_saddle": "Zr–C 2.52 Å", "log10_prefactor": 13.5}, {"step": "Zr(MeCp)* → Zr(cyclo[C(CH2)CHCHCHCH])* + H*", "times": "5/2", "rev-vdW-DF2": [-0.11, 1.21, 1.3, 3.3, 4.7], "r²SCAN+rVV10": [-0.2, 1.31, 0.3, 2.4, 3.9], "optB88-vdW": [-0.06, 1.27, 0.7, 2.8, 4.3], "RPBE": [0.04, 1.4, -0.8, 1.6, 3.2], "bonds_at_the_saddle": "C–H 1.86 Å", "log10_prefactor": 13.9}, {"step": "Zr(cyclo[C(CH2)CHCHCHCH])* → Zr* + cyclo[C(CH2)CHCHCHCH]*", "times": "5/2", "rev-vdW-DF2": [1.51, 2.4, -11.8, -7.5, -4.4], "r²SCAN+rVV10": [1.54, 2.57, -13.7, -9.0, -5.7], "optB88-vdW": [1.56, 2.4, -11.9, -7.5, -4.4], "RPBE": [1.79, 2.68, -14.8, -9.9, -6.5], "bonds_at_the_saddle": "Zr–C 2.87 Å", "log10_prefactor": 13.6}, {"step": "(MeCp)* → cyclo[C(CH2)CHCHCHCH]* + H*", "times": "5/2", "rev-vdW-DF2": [-0.42, 1.03, 2.6, 4.3, 5.4], "r²SCAN+rVV10": [-0.56, 1.1, 1.9, 3.7, 5.0], "optB88-vdW": [-0.36, 1.11, 1.9, 3.6, 4.9], "RPBE": [-0.27, 1.31, -0.3, 1.9, 3.4], "bonds_at_the_saddle": "C–H 1.68 Å", "log10_prefactor": 13.3}, {"step": "cyclo[C(CH2)CHCHCHCH]* → cyclo[C(CH2)CHCHCHCH](g)", "times": "5", "rev-vdW-DF2": [2.32, 2.32, -6.4, -2.2, 0.8], "r²SCAN+rVV10": [2.6, 2.6, -9.3, -4.6, -1.3], "optB88-vdW": [2.25, 2.25, -5.7, -1.6, 1.3], "RPBE": [1.07, 1.07, 6.9, 8.8, 10.1], "log10_prefactor": 18.2}, {"step": "CH3O* → CH3* + O*", "times": "5/2", "rev-vdW-DF2": [-1.37, 1.55, -2.5, 0.3, 2.2], "r²SCAN+rVV10": [-1.42, 1.79, -5.0, -1.8, 0.4], "optB88-vdW": [-1.4, 1.49, -1.8, 0.8, 2.7], "RPBE": [-1.23, 1.59, -2.9, -0.1, 1.9], "bonds_at_the_saddle": "C–O 2.04 Å", "log10_prefactor": 13.9}, {"step": "CH3* → CH2* + H*", "times": "5", "rev-vdW-DF2": [0.31, 1.05, 3.0, 4.7, 5.9], "r²SCAN+rVV10": [0.3, 1.15, 2.0, 3.9, 5.2], "optB88-vdW": [0.3, 1.08, 2.7, 4.5, 5.7], "RPBE": [0.39, 1.14, 2.1, 4.0, 5.3], "bonds_at_the_saddle": "C–H 1.79 Å", "log10_prefactor": 14.0}, {"step": "CH2* → CH* + H*", "times": "5", "rev-vdW-DF2": [-0.38, 0.76, 6.0, 7.2, 8.0], "r²SCAN+rVV10": [-0.44, 4.7, 6.1, 7.1], "optB88-vdW": [-0.32, 0.83, 5.2, 6.6, 7.5], "RPBE": [4.7, 6.1, 7.1], "bonds_at_the_saddle": "C–H 1.63 Å", "log10_prefactor": 13.9}, {"step": "CH* → C* + H*", "times": "15/4", "rev-vdW-DF2": [0.1, 1.62, -3.0, -0.1, 1.9], "r²SCAN+rVV10": [0.07, 1.73, -4.1, -1.1, 1.0], "optB88-vdW": [0.06, 1.6, -2.8, 0.0, 2.0], "RPBE": [0.19, 1.65, -3.4, -0.5, 1.6], "bonds_at_the_saddle": "C–H 1.68 Å", "log10_prefactor": 14.1}, {"step": "CH* + C* → CHC*", "times": "5/4", "rev-vdW-DF2": [0.7, 1.85, -6.5, -3.1, -0.7], "r²SCAN+rVV10": [0.84, 2.13, -9.5, -5.6, -2.8], "optB88-vdW": [0.69, 1.83, -6.3, -2.9, -0.5], "RPBE": [0.7, 1.91, -7.1, -3.6, -1.1], "bonds_at_the_saddle": "C–C 2.25 Å", "log10_prefactor": 13.2}, {"step": "CHC* → C2* + H*", "times": "5/4", "rev-vdW-DF2": [-0.05, 1.24, 1.3, 3.4, 4.9], "r²SCAN+rVV10": [-0.19, 1.27, 1.0, 3.1, 4.7], "optB88-vdW": [-0.07, 1.27, 1.1, 3.2, 4.7], "RPBE": [0.05, 1.32, 0.4, 2.7, 4.3], "bonds_at_the_saddle": "C–H 1.63 Å", "log10_prefactor": 14.3}, {"step": "C2* + C* → CCC*", "times": "5/4", "rev-vdW-DF2": [0.04, 1.43, -2.0, 0.6, 2.4], "r²SCAN+rVV10": [0.2, 1.71, -5.0, -1.9, 0.3], "optB88-vdW": [0.09, 1.43, -2.1, 0.5, 2.4], "RPBE": [-0.04, 1.44, -2.2, 0.5, 2.3], "bonds_at_the_saddle": "C–C 1.91 Å", "log10_prefactor": 13.1}, {"step": "C* + O* → CO*", "times": "5/4", "rev-vdW-DF2": [1.79, 2.7, -15.4, -10.5, -6.9], "r²SCAN+rVV10": [1.96, 2.91, -17.7, -12.3, -8.6], "optB88-vdW": [1.86, 2.73, -15.7, -10.7, -7.2], "RPBE": [1.42, 2.64, -14.8, -10.0, -6.5], "bonds_at_the_saddle": "C–O 1.86 Å", "log10_prefactor": 13.3}, {"step": "CO* → CO(g)", "times": "5/4", "rev-vdW-DF2": [1.13, 1.13, 4.3, 6.2, 7.5], "r²SCAN+rVV10": [1.13, 1.13, 4.3, 6.2, 7.6], "optB88-vdW": [1.12, 1.12, 4.4, 6.3, 7.7], "RPBE": [0.7, 0.7, 8.9, 10.0, 10.8], "log10_prefactor": 16.2}, {"step": "2 H* → H2*", "times": "10", "rev-vdW-DF2": [0.97, 1.3, 0.1, 2.5, 4.1], "r²SCAN+rVV10": [1.15, 1.46, -1.6, 1.0, 2.9], "optB88-vdW": [0.96, 1.33, -0.2, 2.1, 3.8], "RPBE": [0.93, 1.29, 0.2, 2.5, 4.1], "bonds_at_the_saddle": "H–H 1.20 Å", "log10_prefactor": 13.8}, {"step": "H2* → H2(g)", "times": "10", "rev-vdW-DF2": [0.14, 0.14, 13.0, 13.1, 13.1], "r²SCAN+rVV10": [0.17, 0.17, 13.0, 13.1, 13.1], "optB88-vdW": [0.11, 0.11, 13.0, 13.1, 13.1], "RPBE": [-0.06, 0.0, 13.0, 13.1, 13.1], "log10_prefactor": 14.3}, {"step": "Zr* → Zr(s)", "times": "5/2", "reaction_energy_eV": {"rev-vdW-DF2": 0.42, "r²SCAN+rVV10": 0.54, "optB88-vdW": 0.37, "RPBE": 0.44}}, {"step": "1/2 Zr(s) + Si* → 1/2 ZrSi2(s)", "times": "5", "reaction_energy_eV": {"rev-vdW-DF2": -0.78, "r²SCAN+rVV10": -0.8, "optB88-vdW": -0.73, "RPBE": -0.72}}, {"step": "ZrSi2(s) → ZrSi(s) + Si*", "times": "5/2", "reaction_energy_eV": {"rev-vdW-DF2": -0.1, "r²SCAN+rVV10": -0.19, "optB88-vdW": -0.13, "RPBE": -0.17}}]}, {"dose": "Si2Cl6", "sum": "5/2 ZrSi(s) + Si2Cl6(g) → ZrSi2(s) + 3/2 ZrCl4(g) + 5/2 Si*", "steps": [{"step": "Si2Cl6(g) → Si2Cl6*", "rev-vdW-DF2": [-0.52, 0.0, 4.7, 4.7, 4.4], "r²SCAN+rVV10": [-0.54, 0.0, 4.7, 4.7, 4.5], "optB88-vdW": [-0.7, 0.0, 4.7, 4.7, 4.6], "RPBE": [0.46, 0.46, -4.9, -3.8, -3.0]}, {"step": "Si2Cl6* → 2 SiCl3*", "note": "Its top isn't a converged saddle, but is held where a learned potential's was. In DFT further bonds parted beyond its top.", "rev-vdW-DF2": [-1.79, 9.9, 10.4, 10.8], "r²SCAN+rVV10": [-1.94, 0.49, 7.8, 8.6, 9.3], "optB88-vdW": [-1.67, 0.38, 8.9, 9.6, 10.1], "RPBE": [-1.19, 0.92, 3.2, 4.9, 6.1], "log10_prefactor": 13.0}, {"step": "SiCl3* → SiCl2* + Cl*", "times": "2", "rev-vdW-DF2": [-0.67, 0.3, 9.2, 9.7, 10.1], "r²SCAN+rVV10": [-0.72, 0.5, 7.1, 8.0, 8.6], "optB88-vdW": [-0.58, 0.37, 8.4, 9.1, 9.6], "RPBE": [-0.63, 0.5, 7.1, 8.0, 8.6], "bonds_at_the_saddle": "Cl–Si 2.75 Å", "log10_prefactor": 12.4}, {"step": "SiCl2* → SiCl* + Cl*", "times": "2", "rev-vdW-DF2": [-0.87, 0.21, 10.0, 10.4, 10.7], "r²SCAN+rVV10": [-0.89, 0.34, 8.7, 9.3, 9.8], "optB88-vdW": [-0.77, 0.26, 9.5, 10.0, 10.3], "RPBE": [-0.78, 0.3, 9.1, 9.6, 10.0], "bonds_at_the_saddle": "Si–Cl 2.30 Å", "log10_prefactor": 12.3}, {"step": "SiCl* → Cl* + Si*", "times": "2", "rev-vdW-DF2": [-0.39, 0.64, 5.8, 7.0, 7.8], "r²SCAN+rVV10": [-0.43, 0.83, 3.8, 5.3, 6.4], "optB88-vdW": [-0.43, 0.59, 6.3, 7.4, 8.2], "RPBE": [-0.15, 0.93, 2.7, 4.4, 5.6], "bonds_at_the_saddle": "Si–Cl 2.58 Å", "log10_prefactor": 12.6}, {"step": "ZrSi(s) + Si* → ZrSi2(s)", "times": "5/2", "reaction_energy_eV": {"rev-vdW-DF2": 0.1, "r²SCAN+rVV10": 0.19, "optB88-vdW": 0.13, "RPBE": 0.17}}, {"step": "1/2 ZrSi2(s) → 1/2 Zr(s) + Si*", "times": "3", "reaction_energy_eV": {"rev-vdW-DF2": 0.78, "r²SCAN+rVV10": 0.8, "optB88-vdW": 0.73, "RPBE": 0.72}}, {"step": "Zr(s) → Zr*", "times": "3/2", "reaction_energy_eV": {"rev-vdW-DF2": -0.42, "r²SCAN+rVV10": -0.54, "optB88-vdW": -0.37, "RPBE": -0.44}}, {"step": "Zr* + Cl* → ZrCl*", "times": "3/2", "rev-vdW-DF2": [-0.65, 0.68, 5.7, 6.9, 7.8], "r²SCAN+rVV10": [-0.66, 0.84, 4.0, 5.5, 6.6], "optB88-vdW": [-0.72, 0.65, 5.9, 7.2, 8.0], "RPBE": [-0.89, 0.75, 4.9, 6.3, 7.3], "bonds_at_the_saddle": "Zr–Cl 3.28 Å", "log10_prefactor": 12.9}, {"step": "ZrCl* + Cl* → ZrCl2*", "times": "3/2", "rev-vdW-DF2": [-0.06, 0.8, 4.3, 5.8, 6.8], "r²SCAN+rVV10": [-0.02, 0.86, 3.7, 5.2, 6.4], "optB88-vdW": [-0.09, 0.76, 4.8, 6.1, 7.2], "RPBE": [-0.01, 0.59, 6.5, 7.6, 8.4], "bonds_at_the_saddle": "Zr–Cl 3.57 Å", "log10_prefactor": 12.8}, {"step": "ZrCl2* + Cl* → ZrCl3*", "times": "3/2", "rev-vdW-DF2": [0.0, 0.9, 3.4, 5.0, 6.2], "r²SCAN+rVV10": [0.05, 1.07, 1.5, 3.5, 4.9], "optB88-vdW": [-0.07, 0.87, 3.6, 5.2, 6.4], "RPBE": [0.04, 0.98, 2.5, 4.3, 5.6], "bonds_at_the_saddle": "Zr–Cl 3.36 Å", "log10_prefactor": 12.9}, {"step": "ZrCl3* + Cl* → ZrCl4*", "times": "3/2", "rev-vdW-DF2": [0.67, 3.5, 5.2, 6.3], "r²SCAN+rVV10": [0.8, 0.85, 3.9, 5.5, 6.6], "optB88-vdW": [0.62, 0.77, 4.7, 6.1, 7.1], "RPBE": [0.74, 0.74, 4.6, 6.1, 7.1], "bonds_at_the_saddle": "Zr–Cl 3.19 Å", "log10_prefactor": 12.9}, {"step": "ZrCl4* → ZrCl4(g)", "times": "3/2", "rev-vdW-DF2": [1.64, 1.64, 0.9, 3.8, 5.8], "r²SCAN+rVV10": [1.64, 1.64, 1.0, 3.8, 5.8], "optB88-vdW": [1.61, 1.61, 1.2, 4.0, 6.0], "RPBE": [-0.02, 0.0, 13.0, 13.1, 13.1], "log10_prefactor": 18.2}]}, {"dose": "H2", "sum": "5/4 CCC* + 5/4 H2(g) + 5/4 O* → 5/4 C2H2(g) + 5/4 CO(g)", "steps": [{"step": "CCC* → C2* + C*", "times": "5/4", "rev-vdW-DF2": [-0.04, 1.38, -1.0, 1.5, 3.3], "r²SCAN+rVV10": [-0.2, 1.51, -2.3, 0.4, 2.3], "optB88-vdW": [-0.09, 1.35, -0.6, 1.8, 3.5], "RPBE": [0.04, 1.48, -2.0, 0.7, 2.6], "bonds_at_the_saddle": "C–C 1.91 Å", "log10_prefactor": 13.7}, {"step": "H2(g) → H2*", "times": "5/4", "rev-vdW-DF2": [-0.14, 0.0, 4.8, 4.7, 4.7], "r²SCAN+rVV10": [-0.17, 0.0, 5.1, 5.0, 4.9], "optB88-vdW": [-0.11, 0.0, 4.4, 4.4, 4.5], "RPBE": [0.06, 0.06, 2.6, 2.9, 3.2]}, {"step": "H2* → 2 H*", "times": "5/4", "rev-vdW-DF2": [-0.97, 0.32, 10.5, 10.9, 11.2], "r²SCAN+rVV10": [-1.15, 0.31, 10.7, 11.1, 11.3], "optB88-vdW": [-0.96, 0.37, 10.1, 10.5, 10.9], "RPBE": [-0.93, 0.36, 10.1, 10.6, 10.9], "bonds_at_the_saddle": "H–H 1.20 Å", "log10_prefactor": 13.8}, {"step": "C2* + H* → CHC*", "times": "5/4", "rev-vdW-DF2": [0.05, 1.29, -0.3, 2.0, 3.6], "r²SCAN+rVV10": [0.19, 1.46, -2.1, 0.6, 2.4], "optB88-vdW": [0.07, 1.34, -0.8, 1.6, 3.3], "RPBE": [-0.05, 1.27, -0.1, 2.2, 3.8], "bonds_at_the_saddle": "C–H 1.63 Å", "log10_prefactor": 13.4}, {"step": "CHC* + H* → C2H2*", "times": "5/4", "rev-vdW-DF2": [-0.2, 0.66, 6.2, 7.4, 8.2], "r²SCAN+rVV10": [-0.22, 0.8, 4.8, 6.2, 7.2], "optB88-vdW": [-0.19, 0.73, 5.4, 6.7, 7.7], "RPBE": [-0.35, 0.64, 6.4, 7.5, 8.3], "bonds_at_the_saddle": "C–H 1.53 Å", "log10_prefactor": 13.2}, {"step": "C2H2* → C2H2(g)", "times": "5/4", "rev-vdW-DF2": [2.54, 2.54, -9.1, -4.5, -1.3], "r²SCAN+rVV10": [2.76, 2.76, -11.5, -6.5, -3.0], "optB88-vdW": [2.46, 2.46, -8.3, -3.9, -0.8], "RPBE": [1.9, 1.9, -2.3, 1.1, 3.5], "log10_prefactor": 17.8}, {"step": "C* + O* → CO*", "times": "5/4", "values": "as above"}, {"step": "CO* → CO(g)", "times": "5/4", "values": "as above"}]}]}, "competing_reactions": {"fastest_steps_of_each_reactant_and_ligand": {"Zr(CH3O)(MeCp)2(CH3)*": [{"step": "Zr(CH3O)(MeCp)2(CH3)* → Zr(CH3O)(MeCp)2* + CH3*", "values": "as above"}, {"step": "Zr(CH3O)(MeCp)2(CH3)* → Zr(CH3O)(MeCp)2(CH2)* + H*", "rev-vdW-DF2": [-0.82, 0.75, 6.5, 7.6, 8.5], "r²SCAN+rVV10": [-0.86, 0.85, 5.4, 6.8, 7.7], "optB88-vdW": [-0.86, 0.77, 6.3, 7.4, 8.3], "RPBE": [-0.5, 1.01, 3.7, 5.3, 6.5], "bonds_at_the_saddle": "C–H 1.57 Å", "log10_prefactor": 14.2}, {"step": "Zr(CH3O)(MeCp)2(CH3)* → Zr(CH3O)(MeCp)2(CH3)(g)", "rev-vdW-DF2": [1.42, 1.42, 5.2, 7.6, 9.3], "r²SCAN+rVV10": [1.62, 1.62, 3.0, 5.8, 7.8], "optB88-vdW": [1.5, 1.5, 4.3, 6.9, 8.7], "RPBE": [-0.06, 0.0, 13.0, 13.1, 13.1], "log10_prefactor": 20.1}], "Si2Cl6*": [{"step": "Si2Cl6* → Si2Cl6(g)", "rev-vdW-DF2": [0.52, 0.52, 12.1, 12.9, 13.1], "r²SCAN+rVV10": [0.54, 0.54, 11.9, 12.7, 13.1], "optB88-vdW": [0.7, 0.7, 10.3, 11.4, 12.1], "RPBE": [-0.46, 0.0, 13.0, 13.1, 13.1], "log10_prefactor": 17.5}, {"step": "Si2Cl6* → 2 SiCl3*", "values": "as above"}, {"step": "Si2Cl6* → SiCl2SiCl3* + Cl*", "note": "Its top is the highest of several saddles.", "rev-vdW-DF2": [-1.69, 0.19, 10.0, 10.4, 10.6], "r²SCAN+rVV10": [-1.73, 0.26, 9.4, 9.8, 10.2], "optB88-vdW": [-1.56, 0.26, 9.3, 9.8, 10.1], "RPBE": [-0.96, 0.74, 4.3, 5.6, 6.6], "bonds_at_the_saddle": "Si–Cl 2.11 Å", "log10_prefactor": 12.1}], "H2*": [{"step": "H2* → H2(g)", "values": "as above"}, {"step": "H2* → 2 H*", "values": "as above"}], "CH3*": [{"step": "CH3* → CH2* + H*", "values": "as above"}, {"step": "CH3* → CH3(g)", "rev-vdW-DF2": [2.82, 2.82, -12.3, -7.3, -3.8], "r²SCAN+rVV10": [2.79, 2.79, -12.0, -7.1, -3.6], "optB88-vdW": [2.76, 2.76, -11.7, -6.8, -3.4], "RPBE": [2.29, 2.29, -6.7, -2.7, 0.1], "log10_prefactor": 17.5}], "(MeCp)*": [{"step": "(MeCp)* → cyclo[C(CH2)CHCHCHCH]* + H*", "values": "as above"}], "CH3O*": [{"step": "CH3O* → CH3* + O*", "values": "as above"}, {"step": "CH3O* → HCHO* + H*", "rev-vdW-DF2": [0.39, 1.63, -3.5, -0.8, 1.1], "r²SCAN+rVV10": [0.4, 1.74, -4.7, -1.7, 0.3], "optB88-vdW": [0.4, 1.7, -4.3, -1.4, 0.6], "RPBE": [0.45, 1.81, -5.4, -2.3, -0.2], "bonds_at_the_saddle": "C–H 1.76 Å", "log10_prefactor": 13.5}]}, "the_precursor_alone": {"about": "One dose and purge of the precursor on the clean face at 400 °C, in rev-vdW-DF2's simulation.", "gases_given_off_less_taken_up_per_nm2": {"H2(g)": 5.7, "Zr(CH3O)(MeCp)2(CH3)(g)": -1.3, "MeCpH(g)": 0.52, "cyclo[C(CH2)CHCHCHCH](g)": 0.021, "HCHO(g)": 0.011}, "left_on_each_nm2": {"Si*": 5.0, "Zr(cyclo[C(CH2)CHCHCHCH])*": 1.3, "O*": 1.3, "CCC*": 0.86, "cyclo[C(CH)CCHCHCH]*": 0.54, "cyclo[CCCHCHCH]*": 0.27}, "one_of_its_routes": "Zr(CH3O)(MeCp)2(CH3)(g) → Zr(cyclo[C(CH2)CHCHCHCH])* + MeCpH(g) + 2/3 CCC* + 3 H2(g) + O*", "steps": [{"step": "Zr(CH3O)(MeCp)2(CH3)(g) → Zr(CH3O)(MeCp)2(CH3)*", "values": "as above"}, {"step": "Zr(CH3O)(MeCp)2(CH3)* → Zr(CH3O)(MeCp)2* + CH3*", "values": "as above"}, {"step": "Zr(CH3O)(MeCp)2* → Zr(MeCp)2* + CH3O*", "values": "as above"}, {"step": "Zr(MeCp)2* → Zr(MeCp)* + (MeCp)*", "values": "as above"}, {"step": "Zr(MeCp)* → Zr(cyclo[C(CH2)CHCHCHCH])* + H*", "values": "as above"}, {"step": "CH3O* → CH3* + O*", "values": "as above"}, {"step": "CH3* → CH2* + H*", "times": "2", "values": "as above"}, {"step": "CH2* → CH* + H*", "times": "2", "values": "as above"}, {"step": "CH* → C* + H*", "times": "4/3", "values": "as above"}, {"step": "CH* + C* → CHC*", "times": "2/3", "values": "as above"}, {"step": "CHC* → C2* + H*", "times": "2/3", "values": "as above"}, {"step": "(MeCp)* + H* → MeCpH*", "rev-vdW-DF2": [0.14, 0.91, 3.7, 5.3, 6.4], "r²SCAN+rVV10": [0.12, 0.97, 3.1, 4.8, 6.0], "optB88-vdW": [0.18, 0.97, 3.1, 4.8, 6.0], "RPBE": [0.93, 3.5, 5.1, 6.3], "bonds_at_the_saddle": "C–H 1.46 Å", "log10_prefactor": 13.3}, {"step": "MeCpH* → MeCpH(g)", "rev-vdW-DF2": [1.5, 1.5, 3.3, 6.0, 7.8], "r²SCAN+rVV10": [1.71, 1.71, 1.1, 4.1, 6.2], "optB88-vdW": [1.47, 1.47, 3.7, 6.3, 8.1], "RPBE": [0.06, 0.06, 13.0, 13.1, 13.1], "log10_prefactor": 19.2}, {"step": "C2* + C* → CCC*", "times": "2/3", "values": "as above"}, {"step": "2 H* → H2*", "times": "3", "values": "as above"}, {"step": "H2* → H2(g)", "times": "3", "values": "as above"}]}, "by_thermodynamics": {"about": "Each reactant's most favourable overall reaction by itself or with the film, whatever its rate, among the calculated solids and this network's gases, by rev-vdW-DF2's free energy at 300 °C.", "Zr(CH3O)(MeCp)2(CH3)": {"reaction": "29/2 ZrSi2(s) + Zr(CH3O)(MeCp)2(CH3)(g) → 1/2 ZrO2(s) + 15 ZrSi(s) + 14 SiC(s) + 10 H2(g)", "electronic energy, and free energy at 200, 300 and 400 °C with each gas at 1 bar, in eV": {"rev-vdW-DF2": [-6.92, -12.7, -13.47, -14.23], "r²SCAN+rVV10": [-8.97, -14.75, -15.51, -16.28], "optB88-vdW": [-8.27, -14.05, -14.82, -15.59], "RPBE": [-3.07, -8.85, -9.62, -10.38]}, "agreement": "The functionals agree on the sign at 300 °C, where they differ by up to 5.89 eV, or 44% of its mean size."}, "Si2Cl6": {"reaction": "3/2 ZrSi2(s) + Si2Cl6(g) → 5 Si(s) + 3/2 ZrCl4(g)", "electronic energy, and free energy at 200, 300 and 400 °C with each gas at 1 bar, in eV": {"rev-vdW-DF2": [-1.03, -1.48, -1.57, -1.66], "r²SCAN+rVV10": [-1.08, -1.53, -1.62, -1.71], "optB88-vdW": [-1.55, -2.0, -2.09, -2.18], "RPBE": [-1.4, -1.86, -1.95, -2.04]}, "agreement": "The functionals agree on the sign at 300 °C, where they differ by up to 0.52 eV, or 29% of its mean size."}, "H2": "none"}, "decomposition_in_the_gas": {"method": "Single points in Gaussian bases in our DFT code, on PBE0-D3(BJ) structures, for the single steps that a search with the learned potential OrbMol-v2 found likeliest. Saddles have transition-state theory's rates, and bonds that break without one a ceiling, from rejoining at every collision. The rates are for 10 Pa of the vapour in 100 Pa of N2, and are forward ones alone, so less is lost where the products rejoin. Surfaces, chains and routes of several steps aren't counted, and can be far faster. Against 5 measured rates of silanes' and aluminium alkyls' eliminations at high pressure, the rates were off by a mean factor of 18.1 in ωB97M-V, 19.8 in PBE0-D3(BJ) and 86.0 in r²SCAN-D4. As free-energy barriers, in ωB97M-V, 8 differences between them of over 0.2 eV (0.68 on average) were 29% off, and 100% had the right sign. So ωB97M-V missed our pass mark (tenfold, with differences under 50% off and 85% right in sign). No transition metal's rate was checked, nor the slowing at low pressure. These rates aren't in the simulation.", "Zr(CH3O)(MeCp)2(CH3)": {"fastest_at_400_°C": "Zr(CH3O)(MeCp)2(CH3) → Zr(HCHO)(MeCp)2 + CH4", "log10 of the calculated channels' forward rate per second at 200, 300 and 400 °C": {"ωB97M-V": [-4.4, -1.5, 0.6], "PBE0-D3(BJ)": [-2.4, 0.2, 2.0], "r²SCAN-D4": [-1.9, 0.6, 2.4], "ωB97M(2)": [-3.8, -0.9, 1.0]}}, "Si2Cl6": {"fastest_at_400_°C": "Si2Cl6 → SiCl4 + SiCl2", "log10 of the calculated channels' forward rate per second at 200, 300 and 400 °C": {"ωB97M-V": [-7.2, -3.5, -1.0], "PBE0-D3(BJ)": [-7.7, -3.9, -1.3], "r²SCAN-D4": [-7.7, -4.0, -1.3], "ωB97M(2)": [-8.3, -4.4, -1.7], "CCSD(T)": [-8.8, -4.8, -2.1]}}, "H2": {"fastest_at_400_°C": "H2 → 2 H", "log10 of a ceiling on the calculated channels' forward rate per second at 200, 300 and 400 °C": {"ωB97M-V": [-39.8, -31.6, -25.8], "PBE0-D3(BJ)": [-38.0, -30.1, -24.5], "r²SCAN-D4": [-39.4, -31.3, -25.6], "ωB97M(2)": [-39.8, -31.6, -25.8], "CCSD(T)": [-40.2, -31.9, -26.1]}}}}, "simulated_growth": {"about": "Simulated every 25 °C. Growth is the metal's atoms a nm² in the last cycle, and counts from 0.15. It's unlimited, as in chemical vapour deposition, if it's over 30 or if a dose of the precursor by itself still deposits over a quarter as much after 200 to 1,900 s of it, on the shared steps, which lack any traps or routes that this cycle's add. That deposit may then still be changing, by tenfold or more. What one reactant deposits otherwise is named at about that share, and etching is a net loss of the metal. Such rates assume an endless supply of gas. Self-limited growth needn't be saturated, since the cycle may clear the residues that stop a reactant by itself. A window is where growth is self-limited, the metal's share of the deposit is within 9 at.% of the film's, the precursor doesn't go on depositing with its residues, and no foreign solid is named. One is named only if it's favoured at the end of every dose (in unlimited growth, of the precursor's), among the elements and the incomplete set of compounds, nearly all binary, that were calculated. The face also has to hold over one atom a nm² of each of its foreign elements, even if only in whole ligands, so a solid may be favoured within a window too. Of several, the one that gains most for each of its atoms is named, though another may be more stable. All four functionals put every checked deposition from a halide, a carbonyl or RuO4 too far uphill, by about half of its enthalpy's mean size, so a lack of growth, or etching, may be false even where they agree.", "doubt": "The precursor's carbon has no sink in the model's main runs, so any that stays shuts the face, and limits the growth by assumption. A lack of deposition by the precursor alone, or a window's upper end, is therefore no sign that it's stable. In the other limit, if its carbon can also become graphite with no barrier, which may be too easy, the precursor alone first goes on depositing at 500 °C in rev-vdW-DF2. Only bare C atoms and chains become graphite, so any other fragments can jam the face, and delay that by over 100 K. Near or below the simulated amounts of O*, DFT's layers rebuild the face or react, so their saturation is unsure, and a real face may go on reacting.", "rev-vdW-DF2": {"outcomes": {"50 to 75 °C": "no growth of ZrSi2, with solid SiC favoured", "100 to 275 °C": "no growth of ZrSi2, with solid C favoured", "300 to 325 °C": "no growth of ZrSi2, with solid ZrO2 favoured", "350 °C": "no growth of ZrSi2, with solid SiC favoured", "375 to 550 °C": "no growth of ZrSi2, with solid ZrO2 favoured", "575 to 600 °C": "self-limited growth, with solid ZrO2 favoured", "625 to 650 °C": "self-limited growth, with solid C favoured"}, "°C": [100, 150, 200, 250, 300, 350, 400], "Zr in a cycle": [0, 0, 0, 0, 0, 0, 0], "Si in a cycle": [0.0072, 0, 0.0057, 0, 0, 0, 0], "Zr from the precursor alone, with no sink for its carbon": [0, 0, 0, 0, 0, 0, 0], "Zr from the precursor alone, if its residues can form solids, and its carbon graphite, with no barrier": [0, 0, 0, 0, 0, 0, 0], "still_changing_in_the_last_cycle": "475 to 550 °C", "C left in broken ligands by its first dose": [1.3, 9.0, 14, 18, 18, 17, 16], "at_400_°C_where_the_cycles_give_no_growth": {"left_on_each_nm2": {"Si*": 6.6, "O*": 2.5, "Zr(cyclo[C(CH2)CHCHCHCH])*": 2.3}, "most_limiting_step": "The face is still slowly filling with O, of which the doses remove less than they bring."}}, "r²SCAN+rVV10": {"outcomes": {"50 to 300 °C": "no growth of ZrSi2, with solid SiC favoured", "325 to 625 °C": "no growth of ZrSi2, with solid ZrO2 favoured", "650 °C": "self-limited growth, off the film's composition, with solid ZrO2 favoured"}, "°C": [100, 150, 200, 250, 300, 350, 400], "Zr in a cycle": [0, 0, 0, 0, 0, 0, 0], "Si in a cycle": [0, 0, 0, 0, 0, 0, 0], "Zr from the precursor alone, with no sink for its carbon": [0, 0, 0, 0, 0, 0, 0], "Zr from the precursor alone, if its residues can form solids, and its carbon graphite, with no barrier": [0, 0, 0, 0, 0, 0, 0], "still_changing_in_the_last_cycle": "525 to 600 °C", "C left in broken ligands by its first dose": [1.5, 5.4, 16, 15, 16, 18, 17], "at_400_°C_where_the_cycles_give_no_growth": {"left_on_each_nm2": {"Si*": 6.5, "Zr(cyclo[C(CH2)CHCHCHCH])*": 2.1, "O*": 2.1, "CCC*": 0.54}}}, "optB88-vdW": {"°C": [100, 150, 200, 250, 300, 350, 400], "Zr in a cycle": [0, 0, 0, 0, -0.0051, 0, 0], "Si in a cycle": [0.0067, 0, 0.0063, 0.0071, 0, 0, 0], "Zr from the precursor alone, with no sink for its carbon": [0, 0, 0, 0, 0, 0, 0], "Zr from the precursor alone, if its residues can form solids, and its carbon graphite, with no barrier": [0, 0, 0, 0, 0, 0, 0], "still_changing_in_the_last_cycle": "250, 300 to 325 and 475 to 575 °C", "C left in broken ligands by its first dose": [1.5, 8.6, 17, 20, 18, 16, 16], "at_400_°C_where_the_cycles_give_no_growth": {"left_on_each_nm2": {"Si*": 6.6, "O*": 2.6, "Zr(cyclo[C(CH2)CHCHCHCH])*": 2.3}, "most_limiting_step": "The face is still slowly filling with O, of which the doses remove less than they bring."}}, "RPBE": {"outcomes": {"50 to 275 °C": "no growth of ZrSi2", "300 to 525 °C": "no growth of ZrSi2, with solid SiC favoured", "550 to 650 °C": "no growth of ZrSi2"}, "°C": [100, 150, 200, 250, 300, 350, 400], "Zr in a cycle": [0, 0, 0, 0, 0, 0, 0], "Si in a cycle": [0, 0, 0, 0, 0, 0, 0], "Zr from the precursor alone, with no sink for its carbon": [0, 0, 0, 0, 0, 0, 0], "Zr from the precursor alone, if its residues can form solids, and its carbon graphite, with no barrier": [0, 0, 0, 0, 0, 0, 0], "C left in broken ligands by its first dose": [0, 0, 0, 0.0093, 0.015, 0.02, 0.027], "at_400_°C_where_the_cycles_give_no_growth": {"left_on_each_nm2": {"Si*": 6.6, "C*": 0.38, "Zr(cyclo[C(CH2)CHCHCHCH])*": 0.2, "O*": 0.2}, "most_limiting_step": "The face is still slowly filling with C, of which the doses remove less than they bring."}}, "rev-vdW-DF2, if every adsorbate crowds every other": {"50 °C": "no growth of ZrSi2, with solid SiC favoured", "75 to 250 °C": "no growth of ZrSi2, with solid ZrO2 favoured", "275 to 375 °C": "no growth of ZrSi2, with solid C favoured", "400 to 650 °C": "no growth of ZrSi2, with solid ZrO2 favoured"}, "rev-vdW-DF2, if a metal atom can join or leave the film with one halogen, as at a kink": {"50 to 75 °C": "no growth of ZrSi2, with solid SiC favoured", "100 to 275 °C": "no growth of ZrSi2, with solid C favoured", "300 °C": "no growth of ZrSi2, with solid ZrO2 favoured", "325 to 375 °C": "no growth of ZrSi2, with solid SiC favoured", "400 to 550 °C": "no growth of ZrSi2, with solid ZrO2 favoured", "575 to 600 °C": "self-limited growth, with solid ZrO2 favoured", "625 to 650 °C": "self-limited growth, with solid C favoured"}}, "one_simulated_cycle": {"about": "Cycle 100 of rev-vdW-DF2's simulation at 575 °C, on each nm². Only the largest amounts are given.", "doses": [{"dose": "Zr(CH3O)(MeCp)2(CH3)", "gases_given_off_less_taken_up": {"H2(g)": 3.2, "Zr(CH3O)(MeCp)2(CH3)(g)": -0.44, "cyclo[C(CH2)CHCHCHCH](g)": 0.23, "CO(g)": 0.073, "HCHO(g)": 0.018}, "left_after_its_purge": {"O*": 6.8, "Si*": 6.6, "CCC*": 2.6, "C*": 0.16, "Zr(cyclo[C(CH2)CHCHCHCH])*": 0.12, "C2*": 0.081}, "change_in_solids": {"ZrSi(s)": 0.61, "ZrSi2(s)": -0.31}}, {"dose": "Si2Cl6", "gases_given_off_less_taken_up": {"ZrCl4(g)": 0.26, "Si2Cl6(g)": -0.17, "CO(g)": 0.14, "cyclo[C(CH2)CHCHCHCH](g)": 0.021, "SiCl2(g)": 0.0063}, "left_after_its_purge": {"O*": 6.7, "Si*": 6.6, "CCC*": 2.8, "C*": 0.18, "C2*": 0.15}, "change_in_solids": {"ZrSi(s)": -0.61, "ZrSi2(s)": 0.48}}, {"dose": "H2", "gases_given_off_less_taken_up": {"H2(g)": -2.9, "C2H2(g)": 1.2, "C2H4(g)": 0.84, "CO(g)": 0.2, "CH3(g)": 0.014}, "left_after_its_purge": {"Si*": 6.6, "O*": 6.5, "CCC*": 1.1, "C*": 0.64, "C2*": 0.23}, "change_in_solids": {}}]}, "simulated_window_up_to_400_°C": {"rev-vdW-DF2": "none", "r²SCAN+rVV10": "none", "optB88-vdW": "none", "RPBE": "none", "agreement": "No functional has one.", "rev-vdW-DF2, if every adsorbate crowds every other": "none", "rev-vdW-DF2, if the steps whose tops weren't found have no barrier": "none", "rev-vdW-DF2, if a metal atom can join or leave the film with one halogen, as at a kink": "none"}}